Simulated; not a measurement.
{"formula": "FeV2S4", "space_group": "P1", "property": "electric field gradients and quadrupole couplings", "method": {"name": "r²SCAN", "program": "dft", "known_error": "In our tests on 74 crystals, none a known magnet or with a U, 83 quadrupole couplings lay typically 10% from the measured ones, but small ones can be far off, and in four salts with nearly degenerate d orbitals Fe's Mössbauer splittings were mostly 1.6 to 3 times too large."}, "notes": ["The gradients are for atoms at rest. Vzz is the tensor's principal value of largest size. A coupling is the size of eQVzz/h, for the isotope's tabulated quadrupole moment Q (Stone, IAEA, INDC(NDS)-0833, 2021). A site's number counts its element's sites in the structure's order.", "The gradients are those of the magnetic state, whose order, uneven filling of the orbitals or slight distortion can give a site a gradient or an asymmetry that the structure's symmetry forbids. Where it makes a site's atoms differ, the largest is given. An NQR line leaves out the hyperfine field of that order, which would split it.", "The remaining notes are on the crystal's structure and ground state.", "r²SCAN's large moments can open a gap in a chalcogenide or pnictide of Fe, Co or Ni that is really a metal, as FeSe is, though a real gap may also be over twice as wide.", "r²SCAN can choose the wrong magnetic order, or give one to a crystal that really has none."], "caution": "Some of these results are doubtful; see the notes after them.", "structure": {"cell": {"a": 6.503, "b": 6.695, "c": 11.966, "alpha": 88.64, "beta": 89.22, "gamma": 63.08}, "sites": [["Fe", "1a", 0, 0, 0], ["Fe", "1a", 0.0322, 0.4452, 0.2296], ["Fe", "1a", 0.2901, 0.1851, 0.4856], ["Fe", "1a", 0.5468, 0.9078, 0.7523], ["V", "1a", 0.0512, 0.8993, 0.4809], ["V", "1a", 0.2613, 0.7082, 0.2394], ["V", "1a", 0.301, 0.6516, 0.7245], ["V", "1a", 0.5123, 0.4619, 0.4904], ["V", "1a", 0.5495, 0.3925, 0.9745], ["V", "1a", 0.7637, 0.2236, 0.7411], ["V", "1a", 0.778, 0.6958, 0.9752], ["V", "1a", 0.8072, 0.1379, 0.2267], ["S", "1a", 0.1452, 0.5508, 0.5671], ["S", "1a", 0.1579, 0.0425, 0.6508], ["S", "1a", 0.16, 0.5658, 0.0656], ["S", "1a", 0.1705, 0.0585, 0.155], ["S", "1a", 0.4021, 0.3, 0.8158], ["S", "1a", 0.3951, 0.7887, 0.9026], ["S", "1a", 0.4144, 0.3198, 0.3174], ["S", "1a", 0.4144, 0.8109, 0.3994], ["S", "1a", 0.6522, 0.537, 0.1455], ["S", "1a", 0.6486, 0.0485, 0.0672], ["S", "1a", 0.6635, 0.0751, 0.5711], ["S", "1a", 0.6655, 0.5684, 0.6483], ["S", "1a", 0.897, 0.7982, 0.3184], ["S", "1a", 0.9043, 0.2882, 0.3981], ["S", "1a", 0.917, 0.8285, 0.8167], ["S", "1a", 0.9087, 0.3273, 0.8974]], "relaxed_in": "r²SCAN", "starting_structure": "a calculated one from the Alexandria database"}, "values": {"sites": {"Fe1": {"Vzz_1e21_V_per_m2": -6.09, "asymmetry": 0.64}, "Fe2": {"Vzz_1e21_V_per_m2": 6.63, "asymmetry": 0.79}, "Fe3": {"Vzz_1e21_V_per_m2": 6.73, "asymmetry": 0.85}, "Fe4": {"Vzz_1e21_V_per_m2": -8.38, "asymmetry": 0.52}, "V1": {"Vzz_1e21_V_per_m2": -2.5, "asymmetry": 0.66, "Vzz_axis": "at 87° to its shortest bond (to S)", "isotope": "51V", "quadrupole_coupling_size_MHz": 3.14, "highest_NQR_line_MHz": 0.642}, "V2": {"Vzz_1e21_V_per_m2": -2.01, "asymmetry": 0.89, "Vzz_axis": "at 71° to its shortest bond (to S)", "isotope": "51V", "quadrupole_coupling_size_MHz": 2.53, "highest_NQR_line_MHz": 0.496}, "V3": {"Vzz_1e21_V_per_m2": -3.07, "asymmetry": 0.41, "Vzz_axis": "at 82° to its shortest bond (to S)", "isotope": "51V", "quadrupole_coupling_size_MHz": 3.86, "highest_NQR_line_MHz": 0.813}, "V4": {"Vzz_1e21_V_per_m2": 1.79, "asymmetry": 0.74, "Vzz_axis": "at 48° to its shortest bond (to S)", "isotope": "51V", "quadrupole_coupling_size_MHz": 2.26, "highest_NQR_line_MHz": 0.456}, "V5": {"Vzz_1e21_V_per_m2": -3.1, "asymmetry": 0.59, "Vzz_axis": "towards a neighbouring S", "isotope": "51V", "quadrupole_coupling_size_MHz": 3.9, "highest_NQR_line_MHz": 0.806}, "V6": {"Vzz_1e21_V_per_m2": -2.8, "asymmetry": 0.87, "Vzz_axis": "at 85° to its shortest bond (to S)", "isotope": "51V", "quadrupole_coupling_size_MHz": 3.52, "highest_NQR_line_MHz": 0.693}, "V7": {"Vzz_1e21_V_per_m2": -3.32, "asymmetry": 0.49, "Vzz_axis": "at 18° to its shortest bond (to S)", "isotope": "51V", "quadrupole_coupling_size_MHz": 4.18, "highest_NQR_line_MHz": 0.873}, "V8": {"Vzz_1e21_V_per_m2": -2.75, "asymmetry": 0.23, "Vzz_axis": "towards a neighbouring S", "isotope": "51V", "quadrupole_coupling_size_MHz": 3.45, "highest_NQR_line_MHz": 0.736}, "S1": {"Vzz_1e21_V_per_m2": 2.92, "asymmetry": 0.94, "isotope": "33S", "quadrupole_coupling_size_MHz": 4.9, "highest_NQR_line_MHz": 2.79}, "S2": {"Vzz_1e21_V_per_m2": -2.4, "asymmetry": 0.33, "isotope": "33S", "quadrupole_coupling_size_MHz": 4.03, "highest_NQR_line_MHz": 2.05}, "S3": {"Vzz_1e21_V_per_m2": -1.93, "asymmetry": 0.28, "isotope": "33S", "quadrupole_coupling_size_MHz": 3.24, "highest_NQR_line_MHz": 1.64}, "S4": {"Vzz_1e21_V_per_m2": 2.49, "asymmetry": 0.29, "isotope": "33S", "quadrupole_coupling_size_MHz": 4.17, "highest_NQR_line_MHz": 2.11}, "S5": {"Vzz_1e21_V_per_m2": 2.45, "asymmetry": 0.18, "isotope": "33S", "quadrupole_coupling_size_MHz": 4.12, "highest_NQR_line_MHz": 2.07}, "S6": {"Vzz_1e21_V_per_m2": -1.75, "asymmetry": 0.5, "isotope": "33S", "quadrupole_coupling_size_MHz": 2.93, "highest_NQR_line_MHz": 1.53}, "S7": {"Vzz_1e21_V_per_m2": -2.56, "asymmetry": 0.22, "isotope": "33S", "quadrupole_coupling_size_MHz": 4.3, "highest_NQR_line_MHz": 2.17}, "S8": {"Vzz_1e21_V_per_m2": 3.16, "asymmetry": 0.27, "isotope": "33S", "quadrupole_coupling_size_MHz": 5.3, "highest_NQR_line_MHz": 2.68}, "S9": {"Vzz_1e21_V_per_m2": -2.38, "asymmetry": 0.17, "isotope": "33S", "quadrupole_coupling_size_MHz": 4.0, "highest_NQR_line_MHz": 2.01}, "S10": {"Vzz_1e21_V_per_m2": 1.92, "asymmetry": 0.77, "isotope": "33S", "quadrupole_coupling_size_MHz": 3.23, "highest_NQR_line_MHz": 1.76}, "S11": {"Vzz_1e21_V_per_m2": -2.44, "asymmetry": 0.52, "isotope": "33S", "quadrupole_coupling_size_MHz": 4.1, "highest_NQR_line_MHz": 2.14}, "S12": {"Vzz_1e21_V_per_m2": 2.2, "asymmetry": 0.98, "isotope": "33S", "quadrupole_coupling_size_MHz": 3.69, "highest_NQR_line_MHz": 2.12}, "S13": {"Vzz_1e21_V_per_m2": -2.87, "asymmetry": 0.73, "isotope": "33S", "quadrupole_coupling_size_MHz": 4.82, "highest_NQR_line_MHz": 2.61}, "S14": {"Vzz_1e21_V_per_m2": -3.0, "asymmetry": 0.13, "isotope": "33S", "quadrupole_coupling_size_MHz": 5.04, "highest_NQR_line_MHz": 2.53}, "S15": {"Vzz_1e21_V_per_m2": -2.19, "asymmetry": 0.37, "isotope": "33S", "quadrupole_coupling_size_MHz": 3.68, "highest_NQR_line_MHz": 1.88}, "S16": {"Vzz_1e21_V_per_m2": 1.48, "asymmetry": 0.47, "isotope": "33S", "quadrupole_coupling_size_MHz": 2.48, "highest_NQR_line_MHz": 1.28}}}, "ground_state": {"method": "r²SCAN", "program": "dft", "energy_above_hull_meV_per_atom": 22, "magnetic_order": "ferrimagnetic"}, "notes_on_the_results": {"notes": ["By Löwdin's projections, V3's d orbitals hold 3.77 electrons, and dxy + dx²−y² − (dxz + dyz)/2 − dz² is −0.26, with z along the axis of Vzz; V5's d orbitals hold 3.75 electrons, and dxy + dx²−y² − (dxz + dyz)/2 − dz² is −0.20, with z along the axis of Vzz; V7's d orbitals hold 3.75 electrons, and dxy + dx²−y² − (dxz + dyz)/2 − dz² is −0.16, with z along the axis of Vzz. These counts move charge from anions to cations, so they compare only between sites with like neighbours, and to about 0.03 electron. A positive imbalance makes Vzz more positive, but uneven p orbitals, which aren't counted, often outweigh it.", "Where the asymmetry is near 1, Vzz's sign and axis say little.", "The remaining notes are on the crystal's structure and ground state.", "The crystal's relaxation moved far from the starting structure."]}, "run_times": {"this_property": ["r²SCAN single point with electric field gradients (28 atoms, 96 k-points, spin-polarised): 8.9 min on 16 vCPUs (Intel Xeon).", "r²SCAN single point (28 atoms, 96 k-points, spin-polarised): 3.9 min on 16 vCPUs (AMD EPYC).", "Together these used 3.4 vCPU-hours."]}}